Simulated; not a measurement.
{"formula": "LaCo2B2", "space_group": "I4/mmm", "property": "surface energy and work function", "of": {"face": "(1 0 3)", "termination": "Co, with LaB2 at 0.62 Å beneath it as cut"}, "method": {"name": "r²SCAN on a slab", "program": "dft", "known_error": "In our r²SCAN tests, work functions were 0.2 eV too low on average and up to 0.7 (37 faces of 16 crystals), and five elements' mean surface energies within 21% of measurement; compounds' are untested."}, "notes": ["The slab has no spin, so any moment that Co would take up at the face is left out.", "The surface stress is rough: in our test on one face of a metal, it went from 0.8 to 1.9 N/m with the mesh and the thickness.", "The slab is bare and stoichiometric. A learned potential (PET-OMat) chose its cut and starting positions, from which r²SCAN relaxed it. A reconstruction may have been missed, and no other thickness was tried."], "caution": "Some of these results are doubtful; see the notes after them.", "values": {"surface_energy_J_per_m2": 1.93, "work_function_eV": 3.53, "tensile_surface_stress_averaged_over_directions_N_per_m": 0.9, "outer_atoms_move_out_from_slab_middle_A": {"Co": -0.25}}, "structure": {"cell": {"a": 3.58, "c": 10.291}, "sites": [["La", "2a", 0, 0, 0], ["Co", "4d", 0, 0.5, 0.25], ["B", "4e", 0, 0, 0.3307]], "relaxed_in": "r²SCAN", "starting_structure": "a calculated one from the Materials Project", "slab": {"atoms": 30, "thickness_A": 14.9, "surface_cell": {"a": 3.58, "b": 7.65, "gamma": 103.5}}}, "ground_state": {"method": "r²SCAN", "program": "dft", "energy_above_hull_meV_per_atom": 0, "magnetic_order": "none"}, "notes_on_the_results": {"notes": ["Those differ slightly, which adds to the error of any difference between the runs, and can by itself fail a check.", "The cut breaks 22.5 La–Co (3.13 Å), 15.0 La–B (3.07 Å), 7.5 Co–B (1.97 Å), 7.5 Co–Co (2.53 Å) and 3.8 La–La (3.58 Å) bonds per nm², besides 7.5 La–B (3.40 Å) contacts, for the two new faces together.", "The remaining notes are on the crystal's structure and ground state.", "Learned potentials relaxed some other structures of this formula and put them higher, and DFT didn't calculate them, so one may still be lower."]}, "run_times": {"this_property": ["The learned potential PET-OMat, first guess at the structure, which DFT may not use (5 atoms): 10 s on 4 vCPUs (AMD EPYC).", "The learned potential PET-OMat, screening and relaxations of candidate slabs, 3 runs (at most 112 atoms): from 38 s (1 face) to 2.3 min (12 faces) on 16 vCPUs, summing to 3.6 min.", "r²SCAN relaxation in a fixed cell, 4 runs (cell with vacuum): from 38 s (30 atoms, 64 k-points, 5 steps) to 2.0 min (50 atoms, 42 k-points, 7 steps) on 16 vCPUs (AMD EPYC), summing to 4.5 min.", "r²SCAN single point (30 atoms, 121 k-points, cell with vacuum): 60 s on 16 vCPUs (AMD EPYC).", "r²SCAN single point, 5 runs: from 20 s (10 atoms, 1,573 k-points) to 1.9 min (50 atoms, 80 k-points, cell with vacuum) on 16 vCPUs (AMD EPYC), summing to 4.6 min.", "r²SCAN single point, 2 runs (5 atoms): 50 s (5,120 k-points) and 61 s (3,456 k-points) on 4 vCPUs (AMD EPYC).", "Together these used 3.8 vCPU-hours.", "These runs were for 4 cuts of its faces together."]}}